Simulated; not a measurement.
{"step": "Ru(OH)* → Ru* + OH*", "face": "Ru(0001)", "about": "Part of a network of reactions for the thermal atomic layer deposition of Ru on itself. The slab was cut from the crystal at rev-vdW-DF2's lattice (a = 2.711, c = 4.276 Å), and is 6.4 Å thick, with its lowest 50% of atoms held. In rev-vdW-DF2's tests of this slab with Cl, CO and an adatom, a finer k-mesh than the energies' moved an energy of adsorption by up to 0.01 eV (0.5%), a wider cell (where the site was the same) by 0.01 eV (0.6%), and more held layers by 0.07 eV (3.3%), where the percentages are of those energies' mean size.", "method": "Plane-wave PAW DFT in our DFT code. rev-vdW-DF2 made the structures and vibrations, from starts that learned potentials proposed, and r²SCAN+rVV10, optB88-vdW and RPBE are single points on those structures. optB88-vdW is close kin to rev-vdW-DF2, so their agreement shows little, and RPBE has no dispersion, so it binds large fragments too weakly. A star marks what is adsorbed. Each fragment is alone in its cell on a clean face, where a film that grows is crowded and rough. Energies are electronic, with no zero-point energy unless they say so. The slab is Ru64, with its lowest 32 atoms held, in a cell of 1.02 nm² by 22.5 Å, with a dipole correction. Its k-mesh is 2×2 shifted for structures and 3×3 shifted for energies, which are extrapolated from a Gaussian smearing of 0.2 eV. Each energy had a search for lower electronic states. rev-vdW-DF2's also tested for a magnet, and the other methods have spin only where it found one. Wavenumbers are with the slab held still, so by the reduced mass the stretch of a bond to one of its atoms is too low, by up to about half where that atom is much the lighter. Reactants and products are each at their lowest found, and apart, from runs that aren't among those timed here. Atoms count as bonded within 1.22 times the sum of their covalent radii plus 0.1 Å, and hollows of different stacking aren't told apart.", "search": "The learned potential PET-MAD began 18 scans and 40 guesses with the bonds half made, and refined the lowest, which it also tried at 24 other places. Another learned potential climbed from 32 copies of the lowest tops. DFT tried 4 of the lowest paths, and a lower one may exist. Moves between sites and conformers are taken to be faster than the step. One calculator jumped between all these structures, which is the likely cause of any warning on its trajectory's energy.", "known_errors": ["Against 15 barriers of small molecules on Ru, Rh, Ir and NiAl, derived from measurements (three are those of functionals that match molecular beams, one of them RPBE), the mean absolute error was 0.41 eV (46% of the mean size) in rev-vdW-DF2, 0.50 (55%) in r²SCAN+rVV10, 0.35 (39%) in optB88-vdW and 0.16 (18%) in RPBE. On average rev-vdW-DF2 put the 7 from the gas 0.56 eV (77%) too low, the 5 splittings on the surface 0.29 eV (31%) too low and the 3 recombinations 0.28 eV (22%) too high. In rev-vdW-DF2, 29 differences between them of over 0.2 eV (0.87 on average) were 58% off, and 86% had the right sign. So rev-vdW-DF2 missed our pass mark (0.2 eV and 25%, with differences under 50% off and 85% right in sign). RPBE met it. Trends between faces are barely tested. No measured case had a halogen, a precursor or a large ligand, or was on Mo or a silicide.", "In all 26 whole reactions that were checked against tabulated enthalpies (of metal halides, carbonyls and RuO₄), all four methods put the way from the gaseous precursor to the film too far uphill, by a mean 1.6 to 1.9 eV a molecule (47% to 57% of the mean size). Their spread doesn't show this error, and how it's shared among the steps is unknown.", "A random 162 steps were searched again on PET-MAD alone, about three times as hard and from another seed. In rev-vdW-DF2 its top was over 0.1 eV lower (about 14% of a typical barrier) in 24, and that much higher in 11. Only 10 of the lower ones were converged saddles that lead to the products, and those were at most 0.5 eV lower.", "As a test of the program alone, VASP made r²SCAN+rVV10 single points on the same structures for 1099 steps of smaller fragments without spin. Its barriers differed from our DFT code's by a mean 0.004 eV (0.6% of their mean size), and by at most 0.03."], "outcome": "The top is a saddle that was converged on DFT's forces, with a negative curvature along its mode. DFT relaxations from its two sides gave the structures before and after it. Those could stop at 0.05 eV/Å, so either may be a shelf and no true minimum.", "top_above_the_reactants_eV": {"rev-vdW-DF2": 0.83, "r²SCAN+rVV10": 0.84, "optB88-vdW": 0.81, "RPBE": 1.02, "range": "0.21 eV, 24% of their mean size (0.03 eV without RPBE)"}, "reaction_energy_eV": {"rev-vdW-DF2": 0.32, "r²SCAN+rVV10": 0.28, "optB88-vdW": 0.33, "RPBE": 0.65, "range": "0.37 eV, 94% of their mean size (0.05 eV without RPBE)", "signs": "agree"}, "rates": {"about": "By transition-state theory, at kT/h over the highest in free energy of the top and the two sides, with no tunnelling, diffusion or count of equivalent paths. Where two fragments meet, a constant is per site, and is to be multiplied by both coverages. The adsorbate's atoms vibrate harmonically on a rigid slab, with imaginary modes and those under 50 cm⁻¹ raised to that, which understates the entropy of what is loosely bound.", "°C": [200, 300, 400], "forward": {"rev-vdW-DF2_zero_point_change_to_the_top_eV": 0.0, "rev-vdW-DF2_prefactor_over_the_top_at_300_°C_per_s": "1.3e+12", "log10_rate_constant_per_s": {"rev-vdW-DF2": [3.3, 4.9, 5.9], "r²SCAN+rVV10": [3.2, 4.8, 5.9], "optB88-vdW": [3.5, 5.0, 6.1], "RPBE": [1.3, 3.2, 4.5], "range": [2.2, 1.8, 1.6], "range_without_RPBE": [0.3, 0.2, 0.2]}}, "backward": {"rev-vdW-DF2_zero_point_change_to_the_top_eV": -0.02, "rev-vdW-DF2_prefactor_over_the_top_at_300_°C_per_s": "1.4e+13", "log10_rate_constant_per_s": {"rev-vdW-DF2": [7.9, 8.8, 9.5], "r²SCAN+rVV10": [7.3, 8.4, 9.1], "optB88-vdW": [8.2, 9.1, 9.7], "RPBE": [9.4, 10.1, 10.6], "range": [2.1, 1.7, 1.5], "range_without_RPBE": [0.9, 0.7, 0.6]}}}, "in_rev-vdW-DF2": {"apart": {"Ru(OH)*": "Ru to 3 Ru", "Ru*": "Ru to 3 Ru", "OH*": "O to 3 Ru"}, "along_the_path": {"before": {"eV_against_the_top_on_the_structures_mesh": -0.17, "parting_Ru1–O2_Å": 2.21, "bonded": "Ru to 3 Ru; O to 1 Ru"}, "top": {"eV_against_the_top_on_the_structures_mesh": 0.0, "parting_Ru1–O2_Å": 3.2, "bonded": "Ru to 3 Ru; O to 1 Ru"}, "after": {"eV_against_the_top_on_the_structures_mesh": -0.33, "parting_Ru1–O2_Å": 4.3, "bonded": "Ru to 3 Ru; O to 2 Ru"}}, "at_the_top": {"bonds_to_the_slab_Å": {"Ru1–Ru(s)": [2.36, 2.37, 2.39], "O2–Ru(s)": [1.99]}, "own_bonds_Å": {"O2–H3": 0.98}, "bader_charge_e": -0.48, "bader_charges_e": {"Ru1": 0.01, "O2": -1.02, "H3": 0.53}, "work_function_eV": {"clean": 5.3, "with_it": 4.87}, "d_band_centre_of_the_bonded_atoms_when_clean_eV": -1.46, "largest_move_of_a_slab_atom_Å": 0.17, "wavenumbers_cm-1": "65i 69 110 116 213 276 467 726 3593", "structure_Å": "Ru1 0.00 0.00 1.71; O2 2.55 1.92 1.99; H3 3.39 1.73 2.45; Ru(s) 1.45 -0.89 0.06; Ru(s) -0.04 1.68 0.05; Ru(s) -1.50 -0.89 0.07; Ru(s) 2.72 1.56 0.04"}}, "run_times": ["a search for a fragment's poses with the learned potential PET-MAD (67 atoms): 89 s on 16 vCPUs (AMD EPYC).", "a search for a step's saddles with the learned potential PET-MAD (67 atoms): 636 s on 16 vCPUs (AMD EPYC).", "rev-vdW-DF2 search for a saddle and its ends in our DFT code, with the learned potential PET-MAD choosing the steps, 2 runs (67 atoms): 228 to 509 s each on 16 vCPUs (AMD EPYC).", "rev-vdW-DF2 relaxation of a slab in our DFT code (64 atoms): 29 s on 16 vCPUs (AMD EPYC).", "rev-vdW-DF2 single point on a slab in our DFT code, with a search for lower electronic states, 3 runs (64 to 67 atoms): 16 to 310 s each on 16 vCPUs (AMD EPYC).", "r²SCAN+rVV10 single point on a slab in our DFT code, with a search for lower electronic states, 2 runs (64 to 67 atoms): 109 to 130 s each on 16 vCPUs (AMD EPYC).", "optB88-vdW single point on a slab in our DFT code, with a search for lower electronic states, 2 runs (64 to 67 atoms): 32 to 39 s each on 16 vCPUs (AMD EPYC).", "RPBE single point on a slab in our DFT code, with a search for lower electronic states, 2 runs (64 to 67 atoms): 24 to 32 s each on 16 vCPUs (AMD EPYC).", "searches for saddles and their ends with a learned potential, and not DFT (67 atoms): 11 s on one shared H100.", "rev-vdW-DF2 force constants of an adsorbate by finite differences in our DFT code (67 atoms): 239 s on 16 vCPUs (AMD EPYC)."]}